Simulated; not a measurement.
{"formula": "CsCoF4", "space_group": "I4/mcm", "property": "magnetic ground state among collinear orders", "method": {"name": "r²SCAN+U (U = 2.3 eV on Co)", "program": "dft", "known_error": "On oxides and halides with a U in our tests, it told rightly whether a magnet has a net moment or is an antiferromagnet in 158 of 184, missed measured ordered moments by 0.3 μB on average, and gave an order to 10 of 11 that really have none. Its competing phases and elements may have used any of our builds. Put on one zero, their energies agreed within 0.13 meV per atom in nine of ten, but about one magnetic run in fifty ended in another state."}, "notes": ["The moments are spins alone, and a site's is that within a sphere whose radius is about 0.4 of its atom's shortest bond.", "A label such as Co1 counts that element's sites, in the structure's order.", "A measured crystal that otherwise matches it is reported with a distortion to a lower symmetry, which the calculated one lacks.", "In our tests on five chlorides and bromides, the gap in r²SCAN with a U was up to 1.5 eV too narrow. We have tested no fluoride, whose gap may be several eV too narrow."], "caution": "Some of these results are doubtful; see the notes after them.", "structure": {"cell": {"a": 12.544, "c": 12.955}, "sites": [["Cs", "4a", 0, 0, 0.25], ["Cs", "16l", 0.1612, 0.6612, 0.1763], ["Co", "4d", 0, 0.5, 0], ["Co", "16k", 0.0769, 0.2082, 0], ["F", "8g", 0, 0.5, 0.1405], ["F", "8h", 0.2783, 0.7783, 0], ["F", "16k", 0.0011, 0.6558, 0], ["F", "16k", 0.0665, 0.856, 0], ["F", "32m", 0.0797, 0.2093, 0.1409]], "relaxed_in": "r²SCAN+U (U = 2.3 eV on Co)", "starting_structure": "a measured one from the Crystallography Open Database"}, "values": {"magnetic_order": "antiferromagnetic", "kind_of_order_is_decided_in_this_method": true, "net_moment_μB_per_formula_unit": 0.0, "site_moments_μB": {"Co1": [3.06, -3.06], "Co2": [3.08, -3.08], "F1": [0.17, -0.17], "F2": [0.12, -0.12], "F5": [0.17, -0.17]}, "list_of_orders": [{"order": "the ground state's order (spins opposed in all of the Co1–Co2 pairs at 3.78 Å, none of the Co2–Co2 pairs at 3.81 Å, all at 3.96 Å and all of the Co1–Co1 pairs at 6.48 Å)", "energy_meV_per_magnetic_atom": -76}, {"order": "spins opposed in all of the Co1–Co2 pairs at 3.78 Å, none of the Co2–Co2 pairs at 3.81 Å, all at 3.96 Å and none of the Co1–Co1 pairs at 6.48 Å", "energy_meV_per_magnetic_atom": -76}, {"order": "spins opposed in half of the Co1–Co2 pairs at 3.78 Å, all of the Co2–Co2 pairs at 3.81 Å, all at 3.96 Å and all of the Co1–Co1 pairs at 6.48 Å", "energy_meV_per_magnetic_atom": -73}, {"order": "parallel spins", "energy_meV_per_magnetic_atom": 0}]}, "ground_state": {"method": "r²SCAN+U", "program": "dft", "energy_above_hull_meV_per_atom": 0}, "notes_on_the_results": {"notes": ["By their coarse meshes of k-points, the list's energies can be several meV off.", "An atom of Co has a shortest bond of 1.82 Å, against 1.68 in the starting structure. So it may have ended in a higher spin state than the real crystal's, and then the structure, moments and gap aren't the real one's.", "The crystal's relaxation began in space group I-4c2 with 60 atoms in the primitive cell, and ended within 0.03 Å of the higher symmetry of space group I4/mcm.", "Spins are opposed in all of the Co1–Co2 pairs at 3.79 Å and in none of the Co2–Co2 pairs at 3.81 Å. The pairs that F bridges at over 140° are Co–F–Co at 3.79 Å (150°) and 3.94 Å (179°), all opposed; and Co–F–Co at 3.81 Å (142°), all parallel.", "This is the lowest state found from 78 collinear starts. The list's distances and energies, per Co, are from rougher runs with fewer k-points, on the structure relaxed from parallel spins. With the two compared states relaxed and with the full k-points, this state lies 78 meV per Co below parallel spins. The list leaves out further states, from −73 up.", "The electrons with a U may settle in several states, and this is the lowest that a search found in this cell."]}}